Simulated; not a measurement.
{"material": "P4₂/ncm AuBr(001) on P-6m2 InSe(0001)", "family": "junctions of semiconductors and insulators", "design": {"substrate": "InSe P-6m2", "film": "AuBr", "fit": 1}, "method": "One abrupt interface between two stoichiometric slabs in vacuum, at 0 K, with the film strained to the substrate. Indices are on the axes of each space group's standard setting. Each crystal was relaxed beforehand in r²SCAN+rVV10 in VASP. The learned potential PET-MAD ranked its faces and endings, and with D3 chose the arrangement, and but for magnetic metals and some other magnets set the film's thinning and inner displacements and each slab's far face, which DFT holds as they are. r²SCAN+rVV10 in our DFT code (PAW, 480 eV, dipole correction) relaxed up to 6 Å on each side of the interface, and the same atoms of each slab alone, for up to three pairs of endings. The values are those of the pair with the highest work of separation less the cost of its two cuts, which is the potential's less what the bare slabs gain in DFT. Band edges are those of the unstrained bulk crystals in HSE06, plus any spin–orbit shift from r²SCAN in VASP, lined up by the atoms' potentials in each slab's middle, and followed to the interface along any field there.", "check_against_measurements": {"summary": "The valence offsets were compared with published measurements on 103 pairs, whatever face was measured, and the conduction offsets on 40, many of them derived from measured gaps. They were 0.91 and 0.93 eV off (root mean square). Half of the valence offsets were within 0.38 eV, but 19 missed by over 1 eV, and the worst by 3.9 eV. Sorted afterwards, those with a face that is said to be made neutral by a partly filled plane, or with a warning of a field, did no better than predicting no change, and those with a gap of over 6 eV were about 1.2 eV off. The work and the dipole are unchecked. About a fifth of the library was added after this comparison: most of its magnets, ordered alloys and semimetals, every crystal of over 24 atoms, and those with Pr, Nd or a noble gas.", "properties": {"valence offset": {"bar": "missed, with a mean error in a change of 0.92 eV, against a bar of 0.35 and 1.76 for predicting no change", "least_change_taken_as_resolved": "0.95 eV"}, "conduction offset": {"bar": "missed, with a mean error in a change of 0.70 eV, against a bar of 0.35 and 1.42 for predicting no change", "least_change_taken_as_resolved": "0.95 eV"}}}, "warnings": ["Nothing tests how far the two crystals would react in time, or whether this interface could be grown. Other faces, endings or oxygen contents can give very different values."], "caution": "Some of these results are doubtful; see the notes after them.", "substrate": {"formula": "InSe", "space_group": "P-6m2", "lattice_lengths_A": [4.026, 4.026, 16.891], "face": "(0001)", "cells_in_the_ending": 1, "outer_planes_before_relaxing": "Se, In at 1.3 Å", "on_the_relaxed_bare_face": "each element's outermost atom lies at a depth of 0.0 Å for Se and 1.3 Å for In", "hse06_gap_eV": 1.1, "r2scan_rvv10_gap_without_spin_orbit_coupling_eV": 0.79, "spin_orbit_coupling_included": true, "bare_ionisation_energy_eV": 5.66, "bare_electron_affinity_eV": 4.56}, "film": {"formula": "AuBr", "space_group": "P4_2/ncm", "lattice_lengths_A": [4.184, 4.184, 12.564], "face": "(001)", "cells_in_the_ending": 1, "outer_planes_before_relaxing": "Br, Au₂ at 2.0 Å", "on_the_relaxed_bare_face": "each element's outermost atom lies at a depth of 0.0 Å for Br and 2.0 Å for Au", "note": "The lattice lengths are the unstrained crystal's, and the bare levels the strained film's.", "hse06_gap_eV": 2.5, "r2scan_rvv10_gap_without_spin_orbit_coupling_eV": 1.82, "spin_orbit_coupling_included": true, "bare_ionisation_energy_eV": 5.83, "bare_electron_affinity_eV": 3.33}, "fit": "5 cells of AuBr(001) on 6 of InSe(0001), with [100] along [11-20], in 84.2 Å² and 156 atoms; the film is strained by +0.0% and −3.8% in the plane and +2.2% along its normal", "values": {"valence_offset_eV": -0.18, "conduction_offset_eV": 1.22, "work_of_separation_J_per_m2": 0.19, "shortest_distance_across_A": 3.41, "interface_dipole_eV": -0.02, "alignment": "straddling (type I), with the lower conduction edge in InSe and the higher valence edge in InSe"}, "standard_errors": {}, "definitions": {"valence_offset_eV": "The film's valence edge less the substrate's.", "conduction_offset_eV": "The film's conduction edge less the substrate's.", "work_of_separation_J_per_m2": "The energy to part the interface into two relaxed slabs, with the film still strained.", "shortest_distance_across_A": "The shortest distance between an atom of the substrate and one of the film.", "interface_dipole_eV": "How far joining raises the film's levels against the substrate's, from where a common vacuum level puts them."}, "search": ["the learned potential PET-MAD, with D3's dispersion, relaxed 32 placings, and has a work of separation of 0.21 J/m² for this one", "InSe ends, before relaxing and in one cell of its face, in Se, In at 1.3 Å", "AuBr ends, before relaxing and in one cell of its face, in Br, Au₂ at 2.0 Å"], "other_endings": [], "bonding": "shortest distance across 3.41 Å (Br–Se, the film's atom first); contacts within 1.17 times their covalent radii and 0.7 Å of both atoms' shortest: none", "structure": {"cell_A": [[4.026, 0.0, 0.0], [0.0, 20.92, 0.0], [0.0, 0.0, 64.0]], "symbols": "Se In In Se Se In In Se Se In In Se Se In In Se Se In In Se Se In In Se Se In In Se Se In In Se Se In In Se Se In In Se Se In In Se Se In In Se Se In In Se Se In In Se Se In In Se Se In In Se Se In In Se Se In In Se Se In In Se Se In In Se Se In In Se Se In In Se Se In In Se Se In In Se Br Au Au Br Br Au Au Br Br Au Au Br Br Au Au Br Br Au Au Br Br Au Au Br Br Au Au Br Br Au Au Br Br Au Au Br Br Au Au Br Br Au Au Br Br Au Au Br Br Au Au Br Br Au Au Br Br Au Au Br", "substrate_atoms": 96, "positions_from_the_learned_potential_A": [[0.0, 0.01, 6.64], [0.0, 2.33, 7.91], [0.0, 2.32, 10.7], [0.0, 0.0, 11.97], [2.01, 1.16, 15.09], [0.0, 0.0, 16.36], [0.0, 0.0, 19.15], [2.01, 1.16, 20.42], [0.0, 0.0, 23.54], [0.0, 2.32, 24.81], [0.0, 2.32, 27.59], [0.0, 0.0, 28.86], [2.01, 1.16, 31.98], [4.03, 20.92, 33.26], [4.02, 20.9, 36.05], [2.01, 1.17, 37.29], [2.02, 3.49, 6.64], [2.02, 5.82, 7.91], [2.01, 5.81, 10.7], [2.01, 3.49, 11.97], [0.0, 4.65, 15.09], [2.01, 3.49, 16.36], [2.01, 3.49, 19.15], [0.0, 4.65, 20.42], [2.01, 3.49, 23.54], [2.01, 5.81, 24.81], [2.01, 5.81, 27.59], [2.01, 3.49, 28.86], [0.0, 4.65, 31.98], [2.01, 3.49, 33.25], [2.01, 3.5, 36.04], [4.02, 4.65, 37.31], [0.0, 6.98, 6.64], [0.0, 9.3, 7.91], [0.0, 9.3, 10.7], [0.0, 6.97, 11.97], [2.01, 8.14, 15.09], [0.0, 6.97, 16.36], [0.0, 6.97, 19.15], [2.01, 8.14, 20.42], [0.0, 6.97, 23.54], [0.0, 9.3, 24.81], [0.0, 9.3, 27.59], [0.0, 6.97, 28.86], [2.01, 8.14, 31.98], [4.03, 6.97, 33.24], [4.01, 6.95, 36.01], [2.0, 8.12, 37.26], [2.02, 10.47, 6.64], [2.02, 12.79, 7.91], [2.01, 12.78, 10.7], [2.01, 10.46, 11.97], [0.0, 11.62, 15.09], [2.01, 10.46, 16.36], [2.01, 10.46, 19.15], [0.0, 11.62, 20.42], [2.01, 10.46, 23.54], [2.01, 12.78, 24.81], [2.01, 12.78, 27.59], [2.01, 10.46, 28.86], [0.0, 11.62, 31.98], [2.01, 10.46, 33.26], [2.01, 10.47, 36.05], [4.02, 11.6, 37.34], [0.0, 13.95, 6.64], [0.0, 16.28, 7.91], [0.0, 16.27, 10.7], [0.0, 13.95, 11.97], [2.01, 15.11, 15.09], [0.0, 13.95, 16.36], [0.0, 13.95, 19.15], [2.01, 15.11, 20.42], [0.0, 13.95, 23.54], [0.0, 16.27, 24.81], [0.0, 16.27, 27.59], [0.0, 13.95, 28.86], [2.01, 15.11, 31.98], [0.0, 13.95, 33.26], [4.02, 13.93, 36.06], [2.01, 15.09, 37.32], [2.02, 17.44, 6.64], [2.02, 19.76, 7.91], [2.01, 19.76, 10.7], [2.01, 17.43, 11.97], [0.0, 18.6, 15.09], [2.01, 17.43, 16.36], [2.01, 17.43, 19.15], [0.0, 18.6, 20.42], [2.01, 17.43, 23.54], [2.01, 19.76, 24.81], [2.01, 19.76, 27.59], [2.01, 17.43, 28.86], [0.0, 18.6, 31.98], [2.01, 17.43, 33.27], [2.01, 17.43, 36.08], [4.02, 18.6, 37.36], [0.05, 14.84, 57.36], [1.06, 15.88, 55.33], [3.07, 13.79, 55.33], [2.06, 16.93, 53.31], [0.05, 14.84, 50.96], [3.07, 15.89, 48.95], [1.06, 13.8, 48.94], [2.06, 16.93, 46.93], [0.04, 14.84, 44.5], [1.06, 15.89, 42.48], [3.06, 13.79, 42.47], [2.08, 16.97, 40.48], [0.05, 10.65, 57.36], [1.06, 11.7, 55.33], [3.07, 9.61, 55.33], [2.06, 12.75, 53.31], [0.05, 10.66, 50.96], [3.07, 11.71, 48.95], [1.06, 9.61, 48.94], [2.06, 12.74, 46.93], [0.09, 10.72, 44.6], [1.06, 11.72, 42.52], [3.08, 9.63, 42.63], [2.02, 12.74, 40.45], [0.05, 6.47, 57.36], [1.06, 7.51, 55.33], [3.07, 5.42, 55.33], [2.06, 8.57, 53.31], [0.05, 6.47, 50.96], [3.07, 7.52, 48.95], [1.06, 5.43, 48.94], [2.06, 8.56, 46.93], [0.02, 6.44, 44.59], [1.06, 7.52, 42.62], [3.06, 5.41, 42.54], [2.08, 8.58, 40.61], [0.05, 2.29, 57.36], [1.06, 3.33, 55.33], [3.07, 1.24, 55.33], [2.06, 4.38, 53.31], [0.05, 2.29, 50.96], [3.07, 3.34, 48.95], [1.06, 1.25, 48.94], [2.06, 4.37, 46.93], [0.06, 2.3, 44.58], [1.05, 3.32, 42.54], [3.06, 1.22, 42.58], [2.06, 4.36, 40.5], [0.05, 19.02, 57.36], [1.06, 20.06, 55.33], [3.07, 17.98, 55.33], [2.06, 0.2, 53.31], [0.05, 19.02, 50.96], [3.07, 20.07, 48.95], [1.06, 17.98, 48.94], [2.06, 0.19, 46.93], [0.02, 18.98, 44.61], [1.05, 20.05, 42.62], [3.06, 17.97, 42.55], [2.04, 0.15, 40.58]], "relaxed_positions_A": [[0.0, 0.01, 6.64], [0.0, 2.33, 7.91], [0.0, 2.32, 10.7], [0.0, 0.0, 11.97], [2.01, 1.16, 15.09], [0.0, 0.0, 16.36], [0.0, 0.0, 19.15], [2.01, 1.16, 20.42], [0.0, 0.0, 23.54], [0.0, 2.32, 24.81], [0.0, 2.32, 27.59], [0.0, 0.0, 28.86], [2.01, 1.16, 31.98], [4.03, 20.92, 33.25], [4.02, 20.9, 36.03], [2.01, 1.18, 37.27], [2.02, 3.49, 6.64], [2.02, 5.82, 7.91], [2.01, 5.81, 10.7], [2.01, 3.49, 11.97], [0.0, 4.65, 15.09], [2.01, 3.49, 16.36], [2.01, 3.49, 19.15], [0.0, 4.65, 20.42], [2.01, 3.49, 23.54], [2.01, 5.81, 24.81], [2.01, 5.81, 27.59], [2.01, 3.49, 28.86], [0.0, 4.65, 31.98], [2.01, 3.49, 33.24], [2.01, 3.5, 36.02], [4.02, 4.65, 37.3], [0.0, 6.98, 6.64], [0.0, 9.3, 7.91], [0.0, 9.3, 10.7], [0.0, 6.97, 11.97], [2.01, 8.14, 15.09], [0.0, 6.97, 16.36], [0.0, 6.97, 19.15], [2.01, 8.14, 20.42], [0.0, 6.97, 23.54], [0.0, 9.3, 24.81], [0.0, 9.3, 27.59], [0.0, 6.97, 28.86], [2.01, 8.14, 31.98], [4.03, 6.97, 33.23], [4.02, 6.95, 36.0], [2.0, 8.12, 37.24], [2.02, 10.47, 6.64], [2.02, 12.79, 7.91], [2.01, 12.78, 10.7], [2.01, 10.46, 11.97], [0.0, 11.62, 15.09], [2.01, 10.46, 16.36], [2.01, 10.46, 19.15], [0.0, 11.62, 20.42], [2.01, 10.46, 23.54], [2.01, 12.78, 24.81], [2.01, 12.78, 27.59], [2.01, 10.46, 28.86], [0.0, 11.62, 31.98], [2.01, 10.46, 33.25], [2.01, 10.47, 36.03], [4.02, 11.61, 37.32], [0.0, 13.95, 6.64], [0.0, 16.28, 7.91], [0.0, 16.27, 10.7], [0.0, 13.95, 11.97], [2.01, 15.11, 15.09], [0.0, 13.95, 16.36], [0.0, 13.95, 19.15], [2.01, 15.11, 20.42], [0.0, 13.95, 23.54], [0.0, 16.27, 24.81], [0.0, 16.27, 27.59], [0.0, 13.95, 28.86], [2.01, 15.11, 31.98], [-0.0, 13.95, 33.25], [4.02, 13.93, 36.05], [2.01, 15.09, 37.31], [2.02, 17.44, 6.64], [2.02, 19.76, 7.91], [2.01, 19.76, 10.7], [2.01, 17.43, 11.97], [0.0, 18.6, 15.09], [2.01, 17.43, 16.36], [2.01, 17.43, 19.15], [0.0, 18.6, 20.42], [2.01, 17.43, 23.54], [2.01, 19.76, 24.81], [2.01, 19.76, 27.59], [2.01, 17.43, 28.86], [0.0, 18.6, 31.98], [2.01, 17.44, 33.26], [2.01, 17.43, 36.06], [4.02, 18.6, 37.34], [0.05, 14.84, 57.37], [1.05, 15.88, 55.35], [3.07, 13.79, 55.35], [2.06, 16.94, 53.33], [0.05, 14.84, 50.98], [3.07, 15.89, 48.97], [1.06, 13.8, 48.96], [2.06, 16.93, 46.94], [0.04, 14.83, 44.5], [1.06, 15.89, 42.49], [3.06, 13.79, 42.47], [2.09, 16.96, 40.49], [0.05, 10.65, 57.37], [1.05, 11.7, 55.35], [3.07, 9.61, 55.35], [2.06, 12.75, 53.33], [0.05, 10.66, 50.98], [3.07, 11.71, 48.97], [1.06, 9.61, 48.96], [2.06, 12.74, 46.94], [0.09, 10.72, 44.6], [1.06, 11.72, 42.53], [3.07, 9.63, 42.64], [2.02, 12.74, 40.47], [0.05, 6.47, 57.37], [1.05, 7.51, 55.35], [3.07, 5.43, 55.35], [2.06, 8.57, 53.33], [0.05, 6.47, 50.98], [3.07, 7.52, 48.97], [1.06, 5.43, 48.96], [2.06, 8.56, 46.94], [0.02, 6.44, 44.6], [1.06, 7.52, 42.63], [3.06, 5.41, 42.55], [2.08, 8.58, 40.62], [0.05, 2.29, 57.37], [1.05, 3.33, 55.35], [3.07, 1.24, 55.35], [2.06, 4.38, 53.33], [0.05, 2.29, 50.98], [3.07, 3.34, 48.97], [1.06, 1.25, 48.96], [2.06, 4.38, 46.94], [0.06, 2.29, 44.58], [1.05, 3.32, 42.54], [3.06, 1.22, 42.59], [2.06, 4.37, 40.52], [0.05, 19.02, 57.37], [1.05, 20.07, 55.35], [3.07, 17.98, 55.35], [2.06, 0.2, 53.33], [0.05, 19.03, 50.98], [3.07, 20.07, 48.97], [1.06, 17.98, 48.96], [2.06, 0.19, 46.94], [0.02, 18.98, 44.61], [1.05, 20.05, 42.62], [3.06, 17.96, 42.56], [2.04, 0.15, 40.58]], "largest_force_eV_per_A": 0.01}, "notes_on_the_results": {"warnings": ["The calculated cell of AuBr differs in shape from its measured one by over 5%, so the fit and the strains may not be the real crystal's."]}, "run_times": ["structure search with the learned potential PET-MAD and D3 (156 atoms): 251 s on 16 vCPUs (AMD EPYC).", "r²SCAN+rVV10 potentials and edges of a bulk crystal in our DFT code, 2 runs (8 atoms): 5 to 7 s each on 16 vCPUs (AMD EPYC).", "HSE06 band edges of a bulk crystal in our DFT code, 2 runs (8 atoms): 9 to 10 s each on 16 vCPUs (AMD EPYC).", "r²SCAN+rVV10 relaxation of a slab in our DFT code, 3 runs (60 to 156 atoms): 57 to 694 s each on 16 vCPUs (Intel Xeon).", "r²SCAN+rVV10 single point of a slab in our DFT code (156 atoms): 172 s on 60 vCPUs (Intel Xeon).", "r²SCAN+rVV10 single point of a slab in our DFT code, 2 runs (60 to 96 atoms): 93 to 443 s each on 16 vCPUs (Intel Xeon)."]}